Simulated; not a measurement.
{"formula": "V3SiS6", "space_group": "P6_3/mcm", "property": "relaxed structure and formation energy", "method": {"name": "r²SCAN", "program": "dft", "known_error": "On compounds other than oxides and halides in our tests, it missed measured formation enthalpies by 0.06 eV per atom and volumes by 1.6% on average. Its competing phases and elements may have used any of our builds. Put on one zero, their energies agreed within 0.13 meV per atom in nine of ten, but about one magnetic run in fifty ended in another state."}, "notes": ["A learned potential took the relaxation's first steps, and DFT finished it. No distortion of lower symmetry was looked for, except any that an order of spins or orbitals brings, so the crystal may be unstable against one.", "The hull is built from a list of measured and predicted phases of these elements, in the same method. Most of those were relaxed by a learned potential and then loosely by DFT, which in a few left the potential's cell as it was.", "In our tests the cohesive energies of 22 transition metals missed by 0.4 eV per atom on average, and a compound carries its elements' errors in proportion.", "A label such as V1 counts that element's sites, in the structure's order.", "The formation energy is relative to bcc V, diamond Si and orthorhombic S₈.", "Our list of phases has no other structure of this formula, so none was compared.", "A non-collinear magnetic order, of which none was calculated, may be lower.", "r²SCAN can choose the wrong magnetic order, or give one to a crystal that really has none."], "caution": "Some of these results are doubtful; see the notes after them.", "values": {"formation_energy_eV_per_atom": -0.913, "energy_above_hull_meV_per_atom": 228, "cohesive_energy_eV_per_atom": 4.55, "band_gap_eV": 0.18, "gap_is_direct": false, "least_direct_gap_eV": 0.48, "density_g_per_cm3": 3.78, "volume_Å3_per_atom": 16.4, "magnetic_order": "antiferromagnetic", "kind_of_order_is_decided_in_this_method": true, "net_moment_μB_per_formula_unit": 0.0, "dimensions_of_bonding": 3, "is_polar": false, "nearest_neighbours_Å": {"Si–S": 2.36, "V–S": 2.36}, "neighbours": {"Si": "6 S at 2.36 Å [SiS₆ octahedron, angles 85 to 95°]", "V1": "6 S at 2.36 Å, 2 Si at 2.96 Å and 6 V at 3.26 Å [VS₆ trigonal prism]", "V2": "6 S at 2.42 Å and 6 V at 3.26 Å [VS₆ trigonal prism]", "S": "1 Si at 2.36 Å and 3 V (1 at 2.36 and 2 at 2.42 Å)"}, "lowest_mixture_of_other_formulas": [{"formula": "V3S4", "space_group": "C2/m", "share_of_atoms": 0.7, "formation_energy_eV_per_atom": -1.304, "structure_is_from": "the Materials Project"}, {"formula": "SiS2", "space_group": "Ibam", "share_of_atoms": 0.3, "formation_energy_eV_per_atom": -0.759, "structure_is_from": "the Materials Project"}], "energy_above_that_mixture_meV_per_atom": 228}, "structure": {"cell": {"a": 5.651, "c": 11.859}, "sites": [["Si", "2b", 0, 0, 0], ["V", "2a", 0, 0, 0.25], ["V", "4c", "1/3", "2/3", 0.25], ["S", "12k", 0.3248, 0, 0.1247]], "relaxed_in": "r²SCAN", "before_relaxation": {"source": "a guess, made by putting other elements into a known structure and scaling its cell", "space_group": "P6_3/mcm", "cell": {"a": 5.48, "c": 12.844}, "sites": [["Si", "2b", 0, 0, 0], ["V", "2a", 0, 0, 0.25], ["V", "4c", "1/3", "2/3", 0.25], ["S", "12k", 0.3354, 0, 0.1339]]}}, "notes_on_the_results": {"notes": ["Through its 6 S, Si shares faces with 2 V, and corners with 12 V. Through its 6 S, V1 shares faces with 2 Si, and edges with 6 V. Through its 6 S, V2 shares edges with 6 V, and corners with 6 Si.", "The band gap is indirect, from a point near k = (0.1, 0.1, 0.47) to K. The least direct gap lies at Γ. Here k is in the reciprocal axes of the conventional cell.", "Calculated moments can open a gap as narrow as this crystal's in one that is really a metal, as r²SCAN's do in TaSe₂, though a real gap may also be wider."]}, "run_times": {"relaxation_and_ground_state": ["The learned potential PET-OMat, first guess at the structure, which DFT may not use (20 atoms): 14 s on 4 vCPUs (AMD EPYC).", "r²SCAN single point, 6 runs (20 atoms): from 9 s (144 k-points, light settings) to 16 s (147 k-points, light settings) on 4 vCPUs (AMD EPYC), summing to 76 s.", "r²SCAN single point, 38 runs: from 8 s (20 atoms, 147 k-points, spin-polarised, light settings) to 34 s (40 atoms, 96 k-points, spin-polarised, light settings) on 16 vCPUs (AMD EPYC), summing to 9.6 min.", "r²SCAN relaxation, 10 runs (20 atoms): from 9 s (147 k-points, 7 steps) to 74 s (147 k-points, spin-polarised, 8 steps) on 16 vCPUs (AMD EPYC), summing to 5.1 min.", "r²SCAN single point (20 atoms, 147 k-points, spin-polarised, light settings): 33 s on 16 vCPUs (AMD EPYC).", "r²SCAN single point, 2 runs (20 atoms, 32 k-points, spin-polarised): 29 s to 2.5 min each on 4 vCPUs (AMD EPYC).", "r²SCAN relaxation (20 atoms, 196 k-points, spin-polarised, 7 steps): 94 s on 16 vCPUs (AMD EPYC).", "r²SCAN single point with band energies, 2 runs (20 atoms, 375 k-points, spin-polarised): 36 s (bands at 39 k-points) and 50 s (bands at 79 k-points) on 16 vCPUs (AMD EPYC).", "Together these used 5.2 vCPU-hours."]}}